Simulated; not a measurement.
{"formula": "SrIn2", "space_group": "P6_3/mmc", "property": "Seebeck coefficient against doping and temperature", "of": {"carriers": "electrons"}, "method": {"name": "Boltzmann equation at a constant relaxation time, on r²SCAN's bands with spin–orbit coupling", "program": "The DFT code and BoltzTraP2 26.3.1", "known_error": "In our tests on six undoped semimetals at 300 K, it had the wrong sign in four, and missed the measured coefficients by 9 to 177 μV/K. In later tests with the DFT code on ScAs and WSi₂, whose bands overlap by over 1 eV, it had the right signs, and missed their small coefficients by up to 7 μV/K. Our only test on a doped crystal whose bands overlap by over 0.1 eV in r²SCAN was Cu₃SbSe₄, which is really a semiconductor, and there it missed measured coefficients by up to 340 μV/K. Our checks add no k-points between the lines that a note describes, so a value can occasionally be off by several times what they show, above all where many bands cross near an edge, as in a supercell."}, "notes": ["Each mass is that of one parabolic band with as many electrons and the same conductivity or Seebeck coefficient. Those are of the electrons alone, and count the undoped crystal's own among them.", "The values without an axis are for grains of all orientations side by side.", "While one sign of carrier conducts, the coefficient depends on how the relaxation time changes with energy, and not on its length. The second set of values has scattering in proportion to the density of states, which in doped crystals missed measurements by more, nearly always falling short, and sometimes had the wrong sign. Among undoped semimetals it had the measured sign in CoSi, NbP, NbAs, TaAs and ScAs, but on r²SCAN's bands not in Fe₂VAl.", "Doping only moves the Fermi level in the static crystal's bands, which is crude at 10²¹ per cm³. Phonon drag and polarons are left out, and whether the crystal can be so doped or so heated isn't calculated."], "caution": "Some of these results are doubtful; see the notes after them.", "structure": {"cell": {"a": 5.038, "c": 8.136}, "sites": [["Sr", "2b", 0, 0, 0.25], ["In", "4f", "1/3", "2/3", 0.0471]], "relaxed_in": "r²SCAN", "starting_structure": "a calculated one from the Materials Project"}, "values": {"net_doping_per_cm3": [1e+18, 1e+19, 1e+20, 1e+21], "seebeck_coefficient_microvolt_per_K": {"300 K": [-21, -21, -24, -35], "600 K": [-44, -45, -52, -60], "900 K": [-57, -58, -66, -78]}, "seebeck_coefficient_with_scattering_by_density_of_states_microvolt_per_K": {"300 K": [2, 3, 7, -27], "600 K": [4, 4, 0, -37], "900 K": [3, 2, -3, -37]}, "seebeck_coefficient_by_axis_microvolt_per_K": {"a": {"300 K": [-26, -26, -28, -35], "600 K": [-54, -54, -59, -59], "900 K": [-70, -71, -77, -77]}, "c": {"300 K": [8, 7, -2, -38], "600 K": [2, 1, -12, -65], "900 K": [0, -1, -15, -82]}}, "conductivity_over_relaxation_time_1e18_per_ohm_m_s": {"300 K": [49, 49, 52, 120], "600 K": [52, 52, 56, 120], "900 K": [57, 58, 62, 120]}, "conductivity_over_relaxation_time_by_axis_1e18_per_ohm_m_s": {"a": {"300 K": [61, 62, 67, 150], "600 K": [64, 65, 71, 150], "900 K": [71, 71, 77, 150]}, "c": {"300 K": [23, 23, 23, 46], "600 K": [26, 26, 26, 48], "900 K": [31, 31, 31, 50]}}, "undoped_seebeck_coefficient_microvolt_per_K": {"300 K": -21, "600 K": -44, "900 K": -57}, "undoped_seebeck_coefficient_with_scattering_by_density_of_states_microvolt_per_K": {"300 K": 2, "600 K": 4, "900 K": 3}, "undoped_seebeck_coefficient_by_axis_microvolt_per_K": {"a": {"300 K": -26, "600 K": -54, "900 K": -70}, "c": {"300 K": 8, "600 K": 2, "900 K": 0}}, "undoped_conductivity_over_relaxation_time_1e18_per_ohm_m_s": {"300 K": 49, "600 K": 52, "900 K": 57}, "undoped_conductivity_over_relaxation_time_by_axis_1e18_per_ohm_m_s": {"a": {"300 K": 61, "600 K": 64, "900 K": 71}, "c": {"300 K": 23, "600 K": 26, "900 K": 31}}, "undoped_carriers_of_each_sign_per_cm3": {"300 K": 1.9e+20, "600 K": 2.2e+20, "900 K": 2.7e+20}, "fermi_level_above_the_conduction_band_bottom_eV": {"300 K": [0.16, 0.16, 0.19, 0.35], "600 K": [0.15, 0.15, 0.17, 0.35], "900 K": [0.13, 0.14, 0.16, 0.34]}, "conductivity_mass_in_electron_masses": {"300 K": [0.24, 0.24, 0.24, 0.25], "600 K": [0.24, 0.24, 0.25, 0.26], "900 K": [0.25, 0.25, 0.25, 0.27]}, "seebeck_mass_in_electron_masses": {"300 K": [0.89, 0.9, 1.0, 1.4], "600 K": [1.1, 1.1, 1.1, 1.3], "900 K": [1.1, 1.2, 1.2, 1.2]}, "highest_power_factor_over_relaxation_time_1e10_W_per_m_K2_s": {"300 K": 14, "600 K": 43, "900 K": 72}, "doping_at_that_power_factor_per_cm3": {"300 K": 1e+21, "600 K": 1e+21, "900 K": 1e+21}, "seebeck_coefficient_at_that_power_factor_microvolt_per_K": {"300 K": -35, "600 K": -60, "900 K": -78}, "overlap_of_these_bands_eV": 0.54}, "ground_state": {"method": "r²SCAN", "program": "dft", "energy_above_hull_meV_per_atom": 0, "magnetic_order": "none"}, "notes_on_the_results": {"notes": ["The undoped crystal's own electrons and holes change the coefficient by 10 μV/K or more up to 10²⁰ per cm³ at 300 K, up to 10²¹ at 600 K and up to 10²¹ at 900 K, and the second set's often at heavier doping and lower temperature too. Those values hang on the overlap, and on giving electrons and holes the same relaxation time. r²SCAN can close a real gap. HSE06 gives these bands no gap.", "The bands have an overlap of 0.54 eV, against an overlap of 0.66 eV without spin–orbit coupling. A narrow gap or an overlap can change much with the method, and these results with it.", "Within 0.3 eV of their bottom, the conduction bands have minima at M (3 valleys) and at a point near k = (0, 0, 0.29) (2 valleys, 0.15 eV higher). Here k is in the reciprocal axes of the conventional cell. Valleys with a barrier of under 15 meV between them count as one. Where two bands cross, the interpolation can make the crossing look like a valley.", "The sums count the calculated bands' states within 1.2 eV of the band edges, with BoltzTraP2's limit on the Fermi function's argument (fd._FD_XMAX) set to 60. For the second set, our script finds the mean squared velocity at each energy in bins of 0.005 meV, on up to eight randomly shifted k-meshes.", "BoltzTraP2 interpolated the bands from 1,971 k-points that symmetry leaves distinct, and misses further points near the edges by about 4 meV. The crystal's lattice planes lie up to 8.1 Å apart, so each k-point near a band edge was put on a line of 20 across the zone, at right angles to those planes. As a check, the sums were repeated with lines of half as many, and with a Fourier series that is smoother from one line to the next, and on a coarser mesh of the interpolated bands, each time with other random shifts. That changes the given tables of Seebeck coefficients and conductivities by 4% or less, with a coefficient's size taken as at least 86 μV/K and at most 500.", "If the real crystal has a gap, even HSE06 may leave it too narrow or closed, since the structure was relaxed without one, which can move the bonds that set it.", "The undoped values hang on the overlap, and the coefficient above all on the assumption that electrons and holes have the same relaxation time. At 300, 600 and 900 K the two sets disagree even in its sign, so the bands alone don't settle it.", "The highest power factor is sought among the dopings of 10¹⁷ to 10²¹ per cm³ that give the coefficient the carriers' own sign, and leave the Fermi level within 0.5 eV of the overlap. At 300, 600 and 900 K it is still rising at one of those limits. At 300, 600 and 900 K its coefficient is under 100 μV/K in size, so the carriers' own conduction of heat would leave a poor thermoelectric.", "The remaining notes are on the crystal's structure and ground state.", "Learned potentials relaxed some other structures of this formula and put them higher, and DFT didn't calculate them, so one may still be lower."]}, "run_times": {"this_property": ["r²SCAN+SOC single point with band energies, 4 runs (6 atoms, 320 k-points): from 8 s (bands at 30 k-points) to 59 s (bands at 243 k-points) on 16 vCPUs (AMD EPYC), summing to 2.2 min.", "r²SCAN+SOC single point with band energies, 6 runs (6 atoms, 320 k-points, bands at 221 k-points): 2.3 to 3.5 min each on 4 vCPUs (Intel Xeon), summing to 17 min.", "BoltzTraP2, band interpolation and Boltzmann transport, 4 runs (6 atoms, 11 bands): from 78 s to 2.4 min (both of those: 1,971 irreducible k-points) on 4 vCPUs (Intel Xeon), summing to 7.3 min.", "BoltzTraP2, band interpolation and search for valleys (6 atoms, 11 bands, 651 irreducible k-points): 21 s on 4 vCPUs (Intel Xeon).", "Together these used 2.3 vCPU-hours."]}}